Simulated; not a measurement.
{"formula": "WMoTe2Se2", "space_group": "P-6m2", "property": "point defect", "of": {"defect": "Se on Te's site"}, "method": {"name": "DD-RSH-CAM supercell at one k-point, with the atoms held where r²SCAN+rVV10 left them after a search in PBEsol, and corrected for its size", "program": "VASP 6.6.1, with our DFT code for the band gap and the permittivities, and pydefect 0.10.1 for the correction"}, "notes": ["Charges from +2 to −2 were calculated, in a supercell of 54 atoms whose images lie 10.2 Å apart. There, at one mean-value k-point, away from Γ, VASP relaxed 15 defect structures with PBEsol, and then, with r²SCAN+rVV10, the best at each charge that the defect held. A relaxation stops, often at its first step in the second functional, once it is predicted to gain under 4 meV more in the first or 8 meV in the second, and that gain is counted. One that runs out of steps may have up to 50 meV left. The size correction (after Kumagai and Oba) uses a static permittivity of 7.5 to 18.2 by axis.", "An electron that might trap itself beside it wasn't sought. Only the nearest neighbours are listed, so longer bonds may be left out.", "The remaining notes are on the crystal's structure and ground state.", "Without spin–orbit coupling, a narrow gap in r²SCAN+rVV10 of a compound of Sb, Te, Hg or Tl can be too wide as well as too narrow.", "With spin–orbit coupling a gap in r²SCAN+rVV10 is usually too narrow, so it needn't be nearer the real one than the gap without."], "structure": {"cell": {"a": 3.412, "c": 13.708}, "sites": [["W", "1a", 0, 0, 0], ["Mo", "1d", "1/3", "2/3", 0.5], ["Te", "2g", 0, 0, 0.3655], ["Se", "2h", "1/3", "2/3", 0.1187]], "relaxed_in": "r²SCAN+rVV10", "starting_structure": "a calculated one from the Alexandria database"}, "values": {"host_band_gap_eV": 1.04, "stable_charges": [0], "transition_levels": []}, "ground_state": {"method": "r²SCAN+rVV10", "program": "our DFT code", "energy_above_hull_meV_per_atom": 35, "magnetic_order": "none"}, "notes_on_the_results": {"notes": ["VASP then ran DD-RSH-CAM on one of the defect's structures and on the perfect cell, with the atoms held. Those are the states that were stable in r²SCAN or might become so, and the hybrid hasn't tested any other charge. The valence-band top is the perfect cell's highest level, moved by r²SCAN's step from its k-point to the true top, and the gap of 1.0 eV is DD-RSH-CAM's by our DFT code. These values leave out spin–orbit coupling, which narrows the ground state's gap by 0.13 eV. DD-RSH-CAM's share of exact exchange falls from 100% at short range to 7% at long range, which is the inverse of the crystal's electronic permittivity, and is half way between at 0.4 Å. Where a band edge is made of d levels whose shell isn't full, DD-RSH-CAM's gap can be far too wide: by 1 to 3 eV in the monoxides from MnO to NiO (Liu et al., 2020, J. Phys.: Condens. Matter 32, 015502). In our tests it is 0.7 eV too wide in TiO₂, whose shell is empty, and in LiCoO₂, whose cobalt has no moment, it is 6.5 eV where HSE06 gives 4.2.", "The defect is neutral at every Fermi level, with no level found in the gap. No positive state was found to be stable in the gap. No negative state was found to be stable in the gap.", "Counting from the valence-band top, the study from r²SCAN+rVV10's energies, in HSE06's gap of 1.1 eV, has no level in the gap.", "At a charge of 0, it has 3 Mo at 2.52 Å, where Te had 3 Mo at 2.70 Å."], "on_the_method": {"known_error": "This sort of defect wasn't checked systematically, but donors' levels deeper than 0.1 eV were 0.4 eV from measured ones on average, and anion vacancies' 0.2 eV."}}, "run_times": {"this_property": ["Our DFT code, r²SCAN DFPT permittivity and Born charges with their ground state (6 atoms, 363 k-points, further k-points of its own for the field's response): 20 s on 16 vCPUs (AMD EPYC).", "Our DFT code, RPA@r²SCAN dielectric matrix at one q-point with its ground state (6 atoms, 9 k-points, 1,240 empty bands, 150 eV screening cutoff): 28 s on 16 vCPUs (AMD EPYC).", "Our DFT code, DD-RSH-CAM single point, 2 runs (6 atoms, 128 k-points): 30 to 31 s each on 16 vCPUs (AMD EPYC).", "Our DFT code, DD-RSH-CAM's screened stand-in single point with band energies (6 atoms, 128 k-points, bands at 3 k-points): 47 s on 16 vCPUs (AMD EPYC).", "Our DFT code, r²SCAN single point, 2 runs (6 atoms): 8 s (98 k-points) and 11 s (363 k-points) on 4 vCPUs (AMD EPYC).", "Our DFT code, r²SCAN single point with band energies, 2 runs (6 atoms, 243 k-points): 10 s (bands at 18 k-points) and 21 s (bands at 98 k-points) on 4 vCPUs (AMD EPYC).", "Our DFT code, HSE06 single point with band energies (6 atoms, 128 k-points, bands at 3 k-points): 1.7 min on 16 vCPUs (Intel Xeon).", "Our DFT code, HSE06 single point (6 atoms, 128 k-points): 29 s on 16 vCPUs (AMD EPYC).", "Our DFT code, r²SCAN single point with band energies (6 atoms, 243 k-points, bands at 4 k-points): 10 s on 4 vCPUs (Intel Xeon).", "Our DFT code, r²SCAN DFPT Γ-point phonons, permittivity and Born charges with their ground state (6 atoms, 363 k-points, further k-points of its own for the field's response): 38 s on 16 vCPUs (AMD EPYC).", "pydefect, finite-size charge corrections, 12 runs: 2 to 4 s each on 4 vCPUs (AMD EPYC), summing to 33 s.", "Its runs, timed or not, include those on the perfect crystal, and the semilocal search for the defect's structures."]}}